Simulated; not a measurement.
{"formula": "MoTe2", "space_group": "R3m", "property": "Pockels effect", "method": {"name": "r²SCAN perturbation theory for χ⁽²⁾, the Raman tensors and the Born charges, and r²SCAN+rVV10 finite displacements for the vibrations at Γ, in a clamped cell at 0 K and at low optical frequency", "program": "The DFT code, with our own scripts for combining those by Veithen, Gonze and Ghosez's formula", "known_error": "In our tests on three crystals whose gaps in r²SCAN are under 1.5 eV, CdSe's r was 0.9 times the measured one, GaAs's 1.4 times, and CuCl's had the wrong sign."}, "notes": ["r is in Voigt's notation, with x along a and z along c. Symmetry gives the entries that aren't listed, and all change sign in the inverted crystal.", "Each largest value is over all polarisations of the light and directions of the field. The field's sense, which isn't given, is the one that makes r positive, and its parts' signs follow that.", "A field E changes the refractive index n by −n³rE/2.", "The values leave out spin–orbit coupling.", "The remaining notes are on the crystal's structure and ground state.", "Without spin–orbit coupling, a narrow gap in r²SCAN+rVV10 of a compound of Sb, Te, Hg or Tl can be too wide as well as too narrow."], "structure": {"cell": {"a": 3.546, "c": 21.336}, "sites": [["Mo", "3a", 0, 0, 0], ["Te", "3a", 0, 0, 0.2494], ["Te", "3a", 0, 0, 0.4174]], "relaxed_in": "r²SCAN+rVV10", "starting_structure": "a calculated one from the Alexandria database"}, "values": {"largest_r_pm_per_V": 2.83, "largest_n3r_pm_per_V": 71.5, "largest_n3r_over_the_permittivity_along_the_field_pm_per_V": 8.12, "of_the_largest_r": {"light_polarised": "along c", "field": "along c", "electrons_part_pm_per_V": 2.72, "ions_part_pm_per_V": 0.12, "clamped_permittivity_along_the_field": 8.81, "vibrations_that_give_most": [{"frequency_cm-1": 178, "part_pm_per_V": 0.07, "kinetic_energy": "100% on Te"}, {"frequency_cm-1": 289, "part_pm_per_V": 0.05, "kinetic_energy": "73% on Mo and 27% on Te"}]}, "r_pm_per_V": {"r33": 2.83, "r51": 0.18, "r22": -0.11, "r13": 0.08}, "electrons_parts_pm_per_V": {"r33": 2.72, "r51": 0.16, "r22": -0.19, "r13": 0.07}, "ions_parts_pm_per_V": {"r33": 0.12, "r51": 0.02, "r22": 0.08, "r13": 0.01}, "refractive_indices_for_light_polarised": {"across c": 4.341, "along c": 2.933}}, "measured": ["Measured on MoTe2 (2H, P63/mmc): refractive index 4.84 (at 1550 nm, in the basal plane, spectroscopic ellipsometry).", "Measured on MoTe2 (2H, P63/mmc): refractive index 3.3 (at 1550 nm, along c, spectroscopic ellipsometry)."], "ground_state": {"method": "r²SCAN+rVV10", "program": "dft", "energy_above_hull_meV_per_atom": 0, "magnetic_order": "none"}, "notes_on_the_results": {"notes": ["The electrons' response keeps r²SCAN's own gap, which is about 1.1 eV on its k-mesh, though a mesh can miss the band edges. The cell is clamped, as above its acoustic resonances, so the part that a piezoelectric strain adds is left out.", "The product n³r is largest for about the same light and field as r.", "The ratio of n³r to the clamped permittivity along the field is largest for about the same light and field as r."]}, "run_times": {"this_property": ["r²SCAN DFPT Raman tensors and χ⁽²⁾ with their ground state (3 atoms, 7×7×7 k-mesh, 13×13×13 k-mesh for the density and further k-points of its own for the field's response): 60 s on 16 vCPUs (AMD EPYC).", "r²SCAN+rVV10 finite-difference Γ-point phonons with their ground state (3 atoms, 338 k-points): 15 s on 16 vCPUs (AMD EPYC).", "r²SCAN DFPT permittivity and Born charges with their ground state (3 atoms, 338 k-points, further k-points of its own for the field's response): 20 s on 4 vCPUs (AMD EPYC).", "Together these used 21 vCPU-minutes."]}}